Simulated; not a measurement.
{"formula": "MoRhIr4", "space_group": "Cmmm", "property": "Bader charges", "method": {"name": "r²SCAN, with Bader's analysis of the density", "program": "our DFT code", "known_error": "In our tests on over 100 crystals, our DFT code's and VASP's mean charges of an element differed by 0.01 e in the median, and by about 0.3 e at most, in perchlorates, where our DFT code's match a calculation with all the electrons."}, "notes": ["A Bader charge is not an oxidation state: in a salt it's usually smaller, and in an alloy it also counts how the atoms share the space.", "Our own script averages the atoms' charges, and gives any maximum of the density on a bond between two like atoms of a non-metal or metalloid to those atoms.", "Electrons between the atoms, as in an electride, count as an atom's unless the density has a maximum there.", "The values leave out spin–orbit coupling."], "structure": {"cell": {"a": 3.849, "b": 11.508, "c": 3.869}, "sites": [["Mo", "2a", 0, 0, 0], ["Rh", "2c", 0.5, 0, 0.5], ["Ir", "4i", 0, 0.3398, 0], ["Ir", "4j", 0, 0.1671, 0.5]], "relaxed_in": "r²SCAN", "starting_structure": "a calculated one from the Alexandria database"}, "values": {"mean_charges_e": {"Mo": 1.21, "Rh": -0.14, "Ir": -0.27}, "mean_basin_volumes_Å3": {"Mo": 11.6, "Rh": 13.4, "Ir": 15.2}}, "ground_state": {"method": "r²SCAN", "program": "our DFT code", "energy_above_hull_meV_per_atom": 41, "magnetic_order": "none"}, "run_times": {"this_property": ["Our DFT code, r²SCAN single point with Bader charges (6 atoms, 972 k-points): 18 s on 4 vCPUs (AMD EPYC)."]}}